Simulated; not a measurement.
{"formula": "VSbS3", "space_group": "Pnma", "property": "refractive index and optical absorption", "method": {"name": "r²SCAN+rVV10 by independent particles, moved to HSE06's gap, without excitons, local fields, phonons or spin–orbit coupling", "program": "dft", "known_error": "We have no test on magnets, and in our tests on 54 other crystals with direct gaps over 1.2 eV, it missed the refractive index measured below the gap by 3% on average."}, "notes": ["HSE06 can open a false gap in a magnetic chalcogenide, pnictide or intermetallic compound of V, Cr, Fe, Co or Ni that is really a metal, or make a real gap far too wide: in one of our tests three times the measured one.", "The onsets share the error of HSE06's gap. In our tests on 44 magnetic insulators of 3d metals, HSE06 missed the measured gap, mostly an edge of absorption, by 0.7 eV on average, and was usually too wide.", "The remaining notes are on the crystal's structure and ground state.", "Without a U, the gap in r²SCAN+rVV10 of a compound with moments on an open d shell can be several times too narrow.", "r²SCAN+rVV10 can choose the wrong magnetic order, or give one to a crystal that really has none."], "caution": "Some of these results are doubtful; see the notes after them.", "structure": {"cell": {"a": 8.423, "b": 3.649, "c": 13.388}, "sites": [["V", "4c", 0.1339, 0.25, 0.0393], ["Sb", "4c", 0.0236, 0.25, 0.6518], ["S", "4c", 0.0134, 0.25, 0.8862], ["S", "4c", 0.175, 0.25, 0.4904], ["S", "4c", 0.285, 0.25, 0.2016]], "relaxed_in": "r²SCAN+rVV10", "starting_structure": "a calculated one from the Alexandria database"}, "values": {"refractive_index_at_long_wavelengths": 3.26, "electronic_permittivity": 10.6, "refractive_index_at_589_nm": 3.65, "refractive_index_at_589_nm_by_polarisation": {"along a": 3.57, "along b": 4.03, "along c": 3.37}, "birefringence_at_long_wavelengths": 0.179, "birefringence_at_589_nm": 0.667, "abbe_number": null, "onset_of_direct_absorption_at_1_per_μm_eV": 1.45, "onset_above_band_gap_eV": 0.17, "onset_of_direct_absorption_at_10_per_μm_eV": 1.59, "direct_absorption_at_589_nm_per_μm": 20, "efficiency_of_an_ideal_solar_cell_0.5_μm_thick_by_direct_absorption_percent": 28.8}, "ground_state": {"method": "r²SCAN+rVV10", "program": "dft", "energy_above_hull_meV_per_atom": 0, "magnetic_order": "ferromagnetic"}, "notes_on_the_results": {"notes": ["Every transition is moved up by 0.72 eV, which makes the least direct gap 1.28 eV, as in HSE06. That is also its band gap.", "The transition across r²SCAN+rVV10's least direct gap, at Γ, is weak: its Kane energy 2|p|²/m is 0.05 eV, as a mean over polarisations (0.16 along a, 0.00 along b and 0.00 along c). The first transition at that point whose mean Kane energy is 1 eV or more lies 1.62 eV higher.", "The polarisations' onsets lie close together: their spread, from where one reaches 1 per μm to where all do, is 0.03 eV.", "Up to 8 eV, the mean ε₂, smoothed by 0.1 eV, has peaks of 3.7 at 1.7 eV, 6.6 at 2.3 eV and 15 at 4.4 eV.", "Light of 589 nm lies above the direct gap, so the index there is the real part of a complex one, which we haven't tested and which can change fast with the wavelength. The mean index doesn't rise from 656 nm to 486, where it is 3.78 and 2.96, so it has no Abbe number.", "Sunlight (AM1.5G) offers 36.3 mA/cm² above the band gap of 1.28 eV, of which a film 500 nm thick on a mirror, with no reflection at its front, absorbs 31.9. With only the radiative loss of a perfect absorber with that gap, a film's efficiency would be 28.8%. That is as uncertain as the absorption near the edge.", "The shift exceeds the gap that it corrects, so the strength of the absorption near the edge is uncertain. Where that absorption is strong, the index is uncertain too, even at long wavelengths. In a magnet one shift for all transitions is crude, and those within an ion's own shell, which colour many such crystals, are missing. Local fields would lower the index and the absorption most for light polarised perpendicular to its chains. If p, d or f levels of Sb form a band edge, spin–orbit coupling mixes them, which can brighten a weak or forbidden transition, though not one that parity forbids."]}, "run_times": {"this_property": ["HSE06 single point with band energies, 2 runs (20 atoms, 24 k-points, bands at 7 k-points, spin-polarised): 55 to 96 s each on 16 vCPUs (AMD EPYC).", "PBEsol+U single point, 2 runs (20 atoms, 8 k-points, spin-polarised): 12 s each on 4 vCPUs (AMD EPYC).", "PBEsol+U search for the lowest filling of the orbitals (20 atoms, 8 k-points, spin-polarised, light settings): 3.6 min on 4 vCPUs (AMD EPYC).", "r²SCAN+rVV10 single point with independent-particle optics (20 atoms, 112 k-points, 56-point k-mesh for the optics, 195 bands, k·p interpolation between the k-points, spin-polarised): 57 s on 16 vCPUs (AMD EPYC).", "r²SCAN+rVV10 single point with independent-particle optics (20 atoms, 112 k-points, 1 k-point for the optics, 49 empty bands, spin-polarised): 67 s on 16 vCPUs (AMD EPYC).", "Together these used 89 vCPU-minutes."]}}